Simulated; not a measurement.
{"material": "amorphous SiO₂/largely crystalline HfO₂ with an oxide layer of Dy, at 3.6×10¹⁴ cations/cm²", "family": "thinner and thicker dipole layers between amorphous silica and largely crystalline hafnia", "design": {"dopant": "Dy", "codopant": null, "share": 50, "cations": 4}, "added_cations_1e14_per_cm2": {"Dy": 3.63}, "method": "Learned potentials made this structure. NEP89 quenched the two films, and PET-MAD relaxed them, and then, with every mass set to 25 u, melted the middle of the stack at 5000 K, held it at 3200 K for 4.5 ps, cooled it to 1400 K in 9 ps and then to 100 K, and relaxed it. r²SCAN in our DFT code at 500 eV (PAW, Γ point, dipole correction) then relaxed it for up to 12 steps, towards 0.12 eV/Å. Atoms tagged 0 stayed where the potentials put them, and those tagged 2 moved as one body. The undoped stacks' and crystalline oxides' values were calculated beforehand in our DFT code, with the same PAW files. A threshold shift is the vacuum step of a blank, which is the same stack with a layer of HfO₂, less this stack's. The learned potential is poor for open 4f shells, so it melted Y in place of Dy, and only the DFT relaxation tells the two apart. There Dy is trivalent, with its 4f electrons held in the core, so their levels are left out of the gap. The blank's layer has as many cations as this one. What HSE06 adds to the blank is taken from a blank with eight. No cell was tested for whether bonds still join the silica to the hafnia.", "check_against_measurements": "At this dose the method failed its check. With La, Al and Y, mean shifts from the blank were 0.165 V off, where predicting no shift gives 0.166, though the three came out in the measured order. From the stack with no layer, which wasn't the check's zero, they were 0.05 V off. The measured values were interpolated or scaled from other doses, and the other elements and quantities are unchecked at this one. Measured with Dy alone, in other stacks: about −0.25 V from a 1 nm cap, of which an unknown share reached the interface (Van Elshocht et al., Journal of Vacuum Science and Technology B 27, 209, 2009).", "limits": "There is no silicon channel, gate metal or fixed charge, and the layer was put at the interface by hand. The potentials have no explicit long-range electrostatics. PET-MAD's energies favour large dipoles more than r²SCAN's do, so it probably exaggerates differences between layers. The slab's free faces can set its gap. The melt's height is fixed by an assumed volume for each oxide, which the added thickness mostly repeats.", "note": "This is one small glass. Its step scatters from glass to glass by 0.6 to 1.2 V, depending on the layer, so only the mean of many is a prediction. A state's shares are as our DFT code divides it among the atoms, and another division would give other shares.", "caution": "Some of these results are doubtful; see the notes after them.", "zero_of_the_shifts": "The blank only adds HfO₂ to HfO₂, which should shift nothing, yet its vacuum step lies 0.21 ± 0.05 V from that of the stack with no layer, for an unknown cause. So the zero of these shifts is unsure by about that much, and those from the blank were mostly more negative than the measured ones. This layer's mean shift is negative from the blank and positive from the stack with no layer, so the calculation doesn't show which way it moves a threshold.", "threshold_shift_of_all_cells_V": {"mean": -0.096, "standard_error": 0.072, "cells": 127, "mean_from_the_stack_with_no_layer": 0.116}, "r2SCAN": {"vacuum_step_hafnia_less_silica_eV": -2.767, "slab_gap_eV": 3.417, "highest_filled_state_shares": {"Si": 0.04, "O": 0.94, "Hf": 0.0, "Dy": 0.01}, "lowest_empty_state_shares": {"Si": 0.0, "O": 0.4, "Hf": 0.6, "Dy": 0.0}, "threshold_shift_V": 0.96, "largest_force_left_eV_per_angstrom": 0.164, "dopants": {"Dy": {"effective_coordination_number": 4.47, "oxygen_bond_angstrom": 2.183, "share_of_its_oxygens_on_Si": 0.82, "share_of_its_oxygens_on_Hf": 0.41}}, "Si_O_Si_bridges": 39, "oxygens_on_one_Si": 18, "O_O_bonds": 0}, "structure_from_the_learned_potentials": {"cell_angstrom": [10.5, 10.5, 28.0], "elements": "Si O O Si O O Si O O O O O O O O O O O Si Si O Si O O O O Si Si O O Si O O Si Si O Si O Si Si O O O O Si Si O O O O O O O Si Si O O O Si Si Si O O Si O O O Si O O O Si O Hf Hf O Hf O O O Hf O O Hf O O O O O O Hf Hf Hf O O O O Hf O Hf Hf O O Hf Hf O O Hf O Hf Hf O Hf O Hf O Hf O O O O O Hf O O Hf O O O Hf O O O O O O O O O O O Hf O Hf Dy Dy Dy O O O O Dy O O", "tags": "1101100101110010011011110110010001000101000001111001001000110110100010101112221221122122211212112222111212211222211211112211221211212112212211121111111111", "positions_angstrom": [[4.19, 10.251, 11.573], [3.29, 6.61, 9.916], [6.627, 9.704, 5.522], [9.766, 0.94, 11.195], [2.052, 9.901, 16.7], [6.718, 4.893, 7.716], [4.509, 2.993, 8.429], [5.887, 2.927, 9.286], [7.6, 8.615, 7.813], [10.196, 1.257, 12.732], [7.579, 4.165, 12.855], [7.07, 9.495, 10.336], [5.556, 5.339, 5.378], [1.045, 4.351, 6.039], [4.089, 9.784, 9.987], [8.348, 3.036, 8.379], [1.243, 9.675, 5.653], [7.553, 4.712, 10.293], [0.204, 6.128, 11.162], [0.204, 8.68, 6.429], [3.851, 4.969, 12.598], [6.978, 10.344, 11.675], [2.936, 0.636, 11.969], [8.904, 7.826, 9.695], [4.457, 6.346, 7.498], [8.12, 1.025, 11.45], [2.308, 4.42, 12.461], [7.862, 9.688, 6.598], [9.864, 2.401, 6.342], [1.917, 3.427, 11.169], [4.021, 10.445, 8.538], [7.293, 3.114, 5.93], [2.915, 6.08, 5.405], [0.741, 3.43, 9.974], [3.371, 5.82, 8.561], [4.822, 3.277, 6.849], [7.117, 3.914, 8.959], [10.204, 10.073, 10.426], [1.555, 5.878, 6.295], [7.775, 5.37, 11.77], [3.652, 4.265, 8.978], [3.831, 10.454, 5.418], [1.917, 5.953, 7.876], [3.85, 1.557, 8.628], [6.113, 4.17, 6.377], [4.896, 2.23, 15.264], [6.235, 7.174, 9.692], [9.222, 6.104, 11.861], [5.573, 0.641, 11.72], [1.891, 1.73, 6.271], [5.171, 9.845, 7.557], [10.209, 2.246, 10.375], [8.015, 0.734, 7.087], [0.844, 2.901, 6.775], [1.33, 8.922, 15.548], [9.223, 9.119, 5.92], [2.683, 10.059, 7.703], [0.941, 3.118, 8.389], [10.307, 8.626, 9.608], [7.36, 8.216, 9.358], [2.395, 0.167, 6.216], [1.294, 5.693, 12.308], [7.276, 9.641, 13.131], [8.362, 2.306, 6.908], [0.665, 7.565, 10.522], [4.749, 7.971, 5.499], [0.517, 7.113, 6.037], [4.431, 6.442, 5.884], [6.583, 6.338, 12.359], [0.293, 8.938, 8.036], [0.144, 4.932, 10.055], [5.069, 9.499, 5.958], [0.59, 2.593, 16.654], [1.17, 1.902, 18.552], [8.885, 7.401, 16.903], [3.751, 9.108, 20.802], [4.869, 7.359, 21.091], [6.234, 0.356, 22.563], [7.366, 4.189, 17.804], [3.75, 5.613, 20.803], [4.866, 0.358, 21.088], [0.047, 8.566, 16.594], [0.977, 9.755, 14.282], [7.532, 9.102, 22.192], [3.751, 2.11, 20.801], [2.512, 0.246, 18.917], [9.002, 5.605, 20.803], [6.278, 2.102, 20.605], [8.676, 0.352, 22.614], [9.8, 5.579, 17.129], [1.113, 9.159, 18.495], [2.284, 9.106, 22.196], [0.874, 5.776, 18.429], [3.427, 3.86, 22.615], [2.27, 7.414, 18.277], [5.478, 1.712, 16.718], [8.676, 3.851, 22.613], [4.866, 3.861, 21.089], [8.681, 7.354, 22.62], [7.529, 2.102, 22.189], [6.448, 2.287, 18.455], [4.588, 9.047, 17.02], [7.469, 7.188, 18.339], [2.281, 2.108, 22.191], [6.815, 8.32, 14.636], [0.985, 3.859, 22.565], [9.003, 9.102, 20.802], [3.663, 7.197, 16.769], [8.278, 1.862, 17.994], [10.12, 7.354, 21.094], [10.116, 3.854, 21.09], [1.032, 9.097, 20.612], [7.532, 5.603, 22.192], [4.994, 5.77, 16.887], [6.17, 8.883, 18.34], [3.433, 7.361, 22.622], [3.758, 0.469, 17.331], [10.278, 7.47, 18.936], [0.144, 3.8, 18.922], [1.949, 3.522, 13.863], [6.28, 9.1, 20.608], [6.239, 7.354, 22.565], [2.322, 3.529, 15.955], [5.148, 3.814, 19.032], [6.235, 3.857, 22.563], [2.281, 5.609, 22.195], [7.26, 8.997, 16.548], [1.028, 2.102, 20.607], [5.382, 0.343, 18.828], [9.158, 3.452, 17.095], [6.279, 5.604, 20.607], [4.435, 8.891, 12.38], [1.029, 5.602, 20.609], [2.163, 5.205, 16.939], [4.986, 7.379, 18.962], [3.427, 0.36, 22.613], [9.001, 2.101, 20.799], [8.227, 7.051, 15.086], [0.99, 7.353, 22.57], [0.986, 0.358, 22.564], [10.436, 0.313, 18.894], [6.087, 5.561, 18.476], [5.282, 7.153, 14.742], [10.117, 0.353, 21.09], [8.114, 2.232, 13.539], [1.726, 1.108, 13.53], [5.606, 5.029, 13.959], [4.287, 3.741, 15.391], [2.294, 7.639, 15.396], [5.998, 2.323, 14.143], [3.514, 1.304, 15.231], [4.761, 7.103, 11.258], [8.733, 3.138, 15.297], [2.918, 2.39, 17.603]]}, "structure_after_r2SCAN": {"cell_angstrom": [10.5, 10.5, 28.0], "elements": "Si O O Si O O Si O O O O O O O O O O O Si Si O Si O O O O Si Si O O Si O O Si Si O Si O Si Si O O O O Si Si O O O O O O O Si Si O O O Si Si Si O O Si O O O Si O O O Si O Hf Hf O Hf O O O Hf O O Hf O O O O O O Hf Hf Hf O O O O Hf O Hf Hf O O Hf Hf O O Hf O Hf Hf O Hf O Hf O Hf O O O O O Hf O O Hf O O O Hf O O O O O O O O O O O Hf O Hf Dy Dy Dy O O O O Dy O O", "tags": "1101100101110010011011110110010001000101000001111001001000110110100010101112221221122122211212112222111212211222211211112211221211212112212211121111111111", "positions_angstrom": [[4.26, 10.291, 11.525], [3.305, 6.621, 9.915], [6.627, 9.704, 5.522], [9.884, 0.913, 11.085], [2.402, 9.659, 16.234], [6.718, 4.893, 7.716], [4.509, 2.993, 8.429], [5.88, 2.953, 9.312], [7.6, 8.615, 7.813], [10.314, 1.084, 12.64], [7.548, 4.294, 12.794], [7.061, 9.63, 10.116], [5.556, 5.339, 5.378], [1.045, 4.351, 6.039], [4.091, 9.757, 9.974], [8.348, 3.036, 8.379], [1.243, 9.675, 5.653], [7.585, 4.771, 10.272], [0.332, 6.136, 11.146], [0.204, 8.68, 6.429], [4.018, 5.046, 12.502], [7.055, 10.409, 11.493], [3.025, 0.722, 11.895], [8.913, 7.868, 9.748], [4.457, 6.346, 7.498], [8.234, 1.051, 11.275], [2.497, 4.427, 12.334], [7.862, 9.688, 6.598], [9.864, 2.401, 6.342], [2.081, 3.477, 11.044], [4.021, 10.445, 8.538], [7.293, 3.114, 5.93], [2.915, 6.08, 5.405], [0.835, 3.472, 9.95], [3.371, 5.82, 8.561], [4.822, 3.277, 6.849], [7.117, 3.914, 8.959], [10.318, 10.089, 10.31], [1.555, 5.878, 6.295], [7.869, 5.484, 11.712], [3.652, 4.265, 8.978], [3.831, 10.454, 5.418], [1.917, 5.953, 7.876], [3.85, 1.557, 8.628], [6.113, 4.17, 6.377], [5.33, 1.84, 14.846], [6.28, 7.195, 9.774], [9.354, 6.1, 11.854], [5.642, 0.677, 11.589], [1.891, 1.73, 6.271], [5.171, 9.845, 7.557], [10.287, 2.336, 10.455], [8.015, 0.734, 7.087], [0.844, 2.901, 6.775], [1.687, 8.629, 15.11], [9.223, 9.119, 5.92], [2.683, 10.059, 7.703], [0.941, 3.118, 8.389], [10.341, 8.607, 9.582], [7.374, 8.241, 9.345], [2.395, 0.167, 6.216], [1.429, 5.675, 12.273], [7.454, 9.532, 12.809], [8.362, 2.306, 6.908], [0.723, 7.583, 10.506], [4.749, 7.971, 5.499], [0.517, 7.113, 6.037], [4.431, 6.442, 5.884], [6.801, 6.583, 12.379], [0.293, 8.938, 8.036], [0.226, 4.963, 10.031], [5.069, 9.499, 5.958], [1.076, 2.276, 16.192], [1.603, 1.6, 18.101], [9.225, 7.118, 16.376], [4.234, 8.827, 20.339], [5.352, 7.079, 20.628], [6.717, 0.076, 22.1], [7.815, 3.929, 17.332], [4.233, 5.332, 20.339], [5.349, 0.078, 20.625], [0.414, 8.259, 16.15], [1.267, 9.435, 13.847], [8.015, 8.821, 21.728], [4.234, 1.83, 20.337], [2.918, -0.056, 18.478], [9.485, 5.325, 20.34], [6.761, 1.822, 20.142], [9.159, 0.072, 22.15], [10.262, 5.35, 16.696], [1.508, 8.874, 18.03], [2.766, 8.826, 21.732], [1.326, 5.56, 17.983], [3.91, 3.58, 22.152], [2.694, 7.196, 17.844], [5.875, 1.415, 16.343], [9.159, 3.57, 22.149], [5.349, 3.58, 20.625], [9.164, 7.074, 22.156], [8.012, 1.821, 21.726], [6.918, 2.01, 17.995], [4.979, 8.807, 16.66], [7.899, 6.889, 17.879], [2.764, 1.828, 21.727], [7.078, 8.058, 14.098], [1.468, 3.578, 22.101], [9.486, 8.821, 20.339], [4.112, 6.961, 16.302], [8.737, 1.61, 17.488], [10.603, 7.073, 20.631], [10.599, 3.573, 20.626], [1.515, 8.816, 20.148], [8.014, 5.322, 21.728], [5.465, 5.454, 16.313], [6.614, 8.618, 17.868], [3.916, 7.08, 22.158], [4.17, 0.182, 16.917], [10.72, 7.208, 18.522], [0.604, 3.531, 18.453], [2.225, 3.445, 13.674], [6.762, 8.82, 20.144], [6.722, 7.074, 22.102], [2.808, 3.298, 15.639], [5.604, 3.545, 18.568], [6.718, 3.576, 22.1], [2.764, 5.328, 21.731], [7.664, 8.73, 16.099], [1.511, 1.822, 20.144], [5.841, 0.066, 18.416], [9.65, 3.256, 16.686], [6.762, 5.323, 20.143], [4.507, 8.956, 12.375], [1.512, 5.322, 20.146], [2.688, 4.991, 16.566], [5.426, 7.065, 18.468], [3.91, 0.079, 22.15], [9.484, 1.821, 20.336], [8.394, 6.681, 14.684], [1.472, 7.073, 22.107], [1.468, 0.078, 22.101], [10.845, 0.033, 18.463], [6.513, 5.278, 17.981], [5.389, 7.174, 14.53], [10.6, 0.072, 20.626], [8.434, 2.373, 13.198], [1.802, 0.958, 13.49], [5.763, 5.058, 13.927], [4.738, 3.358, 14.926], [2.667, 7.36, 15.002], [6.541, 1.747, 13.865], [3.919, 0.975, 14.872], [4.75, 7.128, 11.28], [9.363, 3.145, 14.856], [3.372, 2.131, 17.262]]}, "notes_on_the_results": {"known_limit": "Where our DFT code holds a lanthanide's 4f shell in the core, it uses pslibrary's PAW files with an added f projector. That projector was set by agreement with VASP, so a repeat in VASP isn't wholly independent. "}, "run_times": ["melt and quench of 2 cells with the learned potential PET-MAD, 64 runs (154 atoms): 2,453 to 8,651 s each on 4 vCPUs (AMD EPYC, Intel Xeon).", "r²SCAN relaxation in our DFT code, 128 runs (154 atoms): 119 to 1,497 s each on 16 vCPUs (AMD EPYC, Intel Xeon).", "HSE06 single point in our DFT code, 4 runs (154 atoms): 420 to 805 s each on 16 vCPUs (AMD EPYC, Intel Xeon)."]}